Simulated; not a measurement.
{"formula": "TaPdPt", "space_group": "Ama2", "property": "optical response and colour of a metal", "method": {"name": "r²SCAN", "program": "dft", "known_error": "In our tests on 21 metals, its reflectance near 633 nm missed the measured one by 4 percentage points in the median, but by 19 to 28 in copper, TiN and AuAl₂, and in an earlier test by 38 in VN."}, "notes": ["The spectrum is that of independent particles, without local fields or spin–orbit coupling. The free electrons' damping isn't calculated, but taken as 0.1 eV. The transitions between bands are smeared by 0.1 eV, and their lifetimes, which would smooth peaks and dips, are left out.", "A reflectance is a flat surface's at normal incidence, and the colour is that of its mirror reflection in daylight. They and ε are means over polarisations. The film is free-standing and has that mean ε, and the sunlight is AM1.5G. The sphere is far smaller than the wavelength, and a value for a range is a mean over photon energy.", "The lowest plasmon is taken as the first energy at which ε₁ rises through zero with an ε₂ under 2, or under 5 if that zero is sharp. The strongest peak of energy loss can lie far higher. Over 8 eV ε₁ often grazes zero, so the plasmon can be many eV wide, and another zero could have counted. Its energy hasn't been tested against measurement."], "structure": {"cell": {"a": 4.762, "b": 4.778, "c": 8.418}, "sites": [["Ta", "4b", 0.25, 0.238, 0], ["Pd", "4b", 0.25, 0.2307, 0.3324], ["Pt", "4b", 0.25, 0.2302, 0.6569]], "relaxed_in": "r²SCAN", "starting_structure": "a guess, made by putting other elements into another crystal's structure, and relaxing or resizing it with learned potentials"}, "values": {"unscreened_plasma_energy_of_free_electrons_eV": 4.18, "least_unscreened_plasma_energy_over_polarisations_eV": 4.1, "polarisation_of_plasmon_and_onset": "none, as they are those of the mean ε", "lowest_plasmon_eV": 11.85, "interband_onset_eV": null, "reflectance_percent": {"450 nm": 51, "550 nm": 49, "633 nm": 46, "650 nm": 45}, "permittivity_at_633_nm": {"ε1": 20, "ε2": 14}, "interband_ε2": {"0.5 eV": 2.9, "0.75 eV": 3.6, "1 eV": 12, "1.25 eV": 15, "1.5 eV": 8.4, "2 eV": 14, "3 eV": 25, "5 eV": 12}, "colour_CIELAB": {"L*": 75, "a*": -2, "b*": -3, "C*": 3}, "sunlight_absorbed_by_an_opaque_piece_percent": 52, "daylight_through_a_10_nm_film_percent": 21, "width_of_hyperbolic_range_eV": 0.0, "absorption_of_a_small_sphere_in_water_um2_per_um3": {"400 to 700 nm": 5.7, "700 to 1350 nm": 4.0}, "mean_interband_ε2_from_800_to_2500_nm": 9.0}, "ground_state": {"method": "r²SCAN", "program": "dft", "energy_above_hull_meV_per_atom": 0, "magnetic_order": "none"}, "notes_on_the_results": {"notes": ["The free electrons' plasma energy is 4.18 eV (4.2 along a, 4.2 along b and 4.1 along c). The mean ε₁ first rises through zero at 0.77 eV, but with an ε₂ of 7.9 that is too damped to count as a plasmon. The lowest zero that is sharp, or has little loss, is the plasmon at 11.85 eV.", "Up to 8 eV, the mean ε₂ of the transitions between bands has local peaks of 16 at 1.2 eV and 34 at 3.7 eV. It is already over 1 at 0.3 eV, the lowest energy that is looked at, so no onset is given. A clear window, in which it stays under 1 just above the plasmon, is looked for only where the plasmon lies under 5 eV.", "At 633 nm, depending on the polarisation, it reflects 44% along a, 44% along b and 49% along c, a contrast of 5 points.", "Between 0.5 and 5 eV, a small sphere of it in water absorbs with its most prominent peak at 0.74 eV, where its cross-section for each volume is 9.8 μm² per μm³ and ε is −4.7 + 7.0i for the polarisation that absorbs most. By 5 eV that cross-section has risen further, to 44. The sphere's plasmon needs ε₁ near −3.5 and a small ε₂.", "From 3.71 eV to 3.80 eV, ε₁ is negative for one polarisation and positive for another. But to count as hyperbolic it has to be larger in size than ε₂ in both, and no such range is 0.05 eV wide. Within that stretch it comes nearest at 3.75 eV, where ε is −0.70 + 35i along a, −2.2 + 33i along b and 2.2 + 33i along c."]}, "run_times": {"this_property": ["r²SCAN single point with independent-particle optics (6 atoms, 600 k-points, 300-point k-mesh for the optics, 110 bands, k·p interpolation between the k-points): 1.9 min on 4 vCPUs (AMD EPYC)."]}}